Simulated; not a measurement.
{"formula": "CsCaF3", "space_group": "Pm-3m", "property": "point defect", "of": {"defect": "Cs vacancy"}, "method": {"name": "r²SCAN supercell at one k-point, searched from several starting structures in PBEsol, corrected for its size, and set against HSE06's band edges", "program": "VASP 6.6.1, with our DFT code for the band edges and the permittivity, and pydefect 0.10.1 for the correction", "known_error": "This sort of defect wasn't checked systematically, but donors' levels deeper than 0.1 eV were 0.4 eV from measured ones on average, and anion vacancies' 0.6 eV, and localised holes were up to 0.8 eV too deep; formation energies were 0.5 eV off for Schottky and Frenkel pairs, nearly all in halides, and a like calculation of neutral oxygen vacancies was 0.8 eV off."}, "notes": ["Charges from +1 to −1 were calculated, in a supercell of 50 atoms whose images lie 10.1 Å apart. There, at one mean-value k-point, away from Γ, VASP relaxed eight defect structures with PBEsol, and then, with r²SCAN, the best at each charge that the defect held. A relaxation stops, often at its first step in the second functional, once it is predicted to gain under 4 meV more in the first or 8 meV in the second, and that gain is counted. One that runs out of steps may have up to 50 meV left. The size correction (after Kumagai and Oba) uses a static permittivity of 8.1.", "The remaining notes are on the crystal's structure and ground state.", "The gap of a halide in r²SCAN is typically 25 to 35% too narrow, by our tests."], "caution": "Some of these results are doubtful; see the notes after them.", "structure": {"cell": {"a": 4.517}, "sites": [["Cs", "1a", 0, 0, 0], ["Ca", "1b", 0.5, 0.5, 0.5], ["F", "3c", 0, 0.5, 0.5]], "relaxed_in": "r²SCAN", "starting_structure": "a calculated one from the Materials Project"}, "values": {"host_band_gap_eV": 9.24, "stable_charges": [0, -1], "further_charges_may_be_stable": true, "transition_levels": [{"charges": "0/-1", "above_valence_band_eV": 1.95, "below_conduction_band_eV": 7.29, "kind": "hole localised at the defect"}], "formation_energy_with_fermi_level_at_valence_band_top_eV": {"+1": 2.53, "0": 1.6, "-1": 3.55}, "formation_energy_with_fermi_level_in_mid_gap_eV": -1.07, "growth_for_these_energies": {"favours_the_defect": "most", "chemical_potentials_from_elements_at_0_K_eV": {"Cs": -4.88}, "in_equilibrium_with": ["F₂ gas at 1000 K and 1 bar", "solid CaF₂ from the Materials Project"]}, "opposite_growth": {"chemical_potentials_from_elements_at_0_K_eV": {"Cs": 0.0}, "in_equilibrium_with": ["elemental Cs"], "adds_to_formation_energy_eV": 4.88}, "unpaired_electrons": {"0": 1, "-1": 0}, "capture_of_a_carrier": {"charge_before": 0, "captures": "electron", "zero_phonon_line_eV": 7.29, "relaxation_energy_eV": 2.91, "mean_phonon_energy_meV": 44, "huang_rhys_factor": 65.9, "classical_barrier_to_nonradiative_capture_eV": 1.64, "emission_peak_if_radiative_eV": 4.38, "emission_width_at_300_K_eV": 1.01}}, "ground_state": {"method": "r²SCAN", "program": "our DFT code", "energy_above_hull_meV_per_atom": 0, "magnetic_order": "none"}, "notes_on_the_results": {"notes": ["Aligned by the mean electrostatic potential, HSE06's valence-band top lies 1.04 eV below r²SCAN's, and its conduction-band bottom 0.16 eV above r²SCAN's, whose gap is 8.04 eV with the supercell's settings. Unless it is said below, a deep level stays put while those edges move, so its depth changes by that edge's shift.", "At the level (0/−1) the hole is localised on a pair of F that were 3.32 Å apart. Its energy is taken from the orbital that it empties, in the distorted cell with that orbital filled, since r²SCAN would spread it out, and moves with the valence-band top from r²SCAN to HSE06. It isn't known whether the defect can turn positive, since no starting structure put a second hole into the first one's distortion.", "At a charge of −1, its 12 nearest F (at first 3.19 Å away) move about 0.15 Å outwards. At a charge of 0 the defect has the localised hole. It is shared by two F, which close from 3.32 to 2.06 Å and hold 50% and 47% of its orbital.", "At a charge of 0 the defect can capture an electron from the conduction-band bottom, which frees 7.29 eV. The atoms then move, by 6.1 amu^½ Å in mass-weighted distance, and give 2.91 eV to phonons, so the emission peaks at 4.38 eV. Of that relaxation, 0.62 eV is the correction for the cell's size, mostly for the ions' polarisation beyond it. The motion and its forces are only those within the cell. By the forces that set off that motion, the phonons' mean energy is 44 meV, and so the Huang–Rhys factor is 66. That makes the band 0.85 eV wide at half its height in the cold, and 1.01 eV at 300 K. The two states' parabolas cross 1.6 eV up, which is the classical barrier to capture without light. Any error in HSE06's gap passes into these energies. Stiff modes rule the phonons' mean energy, so the Huang–Rhys factor is a lower bound. The electron is taken from its band's edge, though by this method it first traps itself in this crystal, by perhaps 0.23 eV, which would lower the zero-phonon line by as much. In our tests in GaN, this method's emission peaks were 0.15 to 0.9 eV too low.", "By this method a hole also traps itself in the perfect crystal, by 1.48 eV, so no more than the rest of its depth binds it to the defect.", "F₂ is taken as no richer than at 1000 K and 1 bar, and all else is at 0 K. With the Fermi level less than 5.69 eV below the conduction-band bottom its energy is below zero, so it would form until it had pushed the Fermi level back.", "HSE06 often makes so wide a gap too narrow, by a few tenths of an eV or, in the widest, by over 2 eV, so levels may lie further from one edge or both than is given, and one just inside the true gap may be missed. The edges' error also passes into the formation energies of charged states, and of those with a shallow or localised carrier."]}, "run_times": {"this_property": ["Our DFT code, r²SCAN single point (5 atoms, 5×5×5 k-mesh): 4 s on 4 vCPUs (Intel Xeon).", "Our DFT code, HSE06 single point with band energies (5 atoms, 54 k-points, bands at 1 k-point): 6 s on 16 vCPUs (AMD EPYC).", "Our DFT code, r²SCAN single point with band energies (5 atoms, 256 k-points, bands at 4 k-points): 5 s on 4 vCPUs (Intel Xeon).", "Our DFT code, r²SCAN DFPT Γ-point phonons, permittivity and Born charges with their ground state (5 atoms, 5×5×5 k-mesh, further k-points of its own for the field's response): 15 s on 4 vCPUs (AMD EPYC).", "pydefect, finite-size charge corrections, 14 runs: 1 to 2 s each on 4 vCPUs, summing to 24 s.", "Its runs, timed or not, include those on the perfect crystal, and any on an element, but not those behind its hull of competing phases."]}}